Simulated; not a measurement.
{"formula": "Sr2CaWO6", "space_group": "Pmmn", "property": "refractive index and optical absorption", "method": {"name": "r²SCAN by independent particles, moved to HSE06's gap, without excitons, local fields, phonons or spin–orbit coupling", "program": "dft", "known_error": "In our tests on 54 crystals with direct gaps over 1.2 eV, it missed the refractive index measured below the gap by 3% on average, while Abbe numbers were about a quarter too high, and absorption near the edge was often only half the measured."}, "notes": ["If p, d or f levels of W form a band edge, spin–orbit coupling mixes them, which can brighten a weak or forbidden transition, though not one that parity forbids, and can shrink the spread between polarisations.", "The onsets share the error of HSE06's gap. In our tests on 35 oxides of early transition metals to which it gave over 4 eV, HSE06's gap was always wider than the measured one, mostly an edge of absorption, by 1.0 eV on average.", "The remaining notes are on the crystal's structure and ground state.", "A real form can lie above another if it is made at high pressure or temperature. DFT can also misrank two forms, as r²SCAN puts rutile above anatase, and hcp Co above bcc.", "In a wide-gap oxide of Ti, V, Nb, Ta, Mo or W, the gap in r²SCAN is typically 0 to 15% below the measured edge of absorption, by our tests."], "values": {"refractive_index_at_long_wavelengths": 1.99, "electronic_permittivity": 3.97, "refractive_index_at_589_nm": 2.04, "refractive_index_at_589_nm_by_polarisation": {"along a": 2.05, "along b": 2.04, "along c": 2.04}, "birefringence_at_long_wavelengths": 0.012, "birefringence_at_589_nm": 0.014, "abbe_number": 27, "onset_of_direct_absorption_at_1_per_μm_eV": 4.63, "onset_above_band_gap_eV": 0.31, "onset_of_direct_absorption_at_10_per_μm_eV": 4.94, "direct_absorption_at_589_nm_per_μm": 0, "efficiency_of_an_ideal_solar_cell_0.5_μm_thick_by_direct_absorption_percent": 0.0}, "structure": {"origin_choice": 2, "cell": {"a": 5.78, "b": 8.243, "c": 5.98}, "sites": [["Sr", "4e", 0.25, 0.0115, 0.2105], ["Ca", "2a", 0.25, 0.25, 0.731], ["W", "2b", 0.25, 0.75, 0.7589], ["O", "4e", 0.25, 0.5186, 0.7777], ["O", "4f", 0.5089, 0.25, 0.4519], ["O", "4f", 0.5191, 0.25, 0.0019]], "relaxed_in": "r²SCAN", "starting_structure": "a calculated one from the Materials Project"}, "ground_state": {"method": "r²SCAN", "program": "dft", "energy_above_hull_meV_per_atom": 65, "magnetic_order": "none"}, "notes_on_the_results": {"notes": ["Every transition is moved up by 1.01 eV, which makes the least direct gap 4.34 eV, as in HSE06. That is also its band gap, to within 0.02 eV.", "The transition across r²SCAN's least direct gap, at Γ, is weak: its Kane energy 2|p|²/m is 0.05 eV, as a mean over polarisations (0.15 along a, 0.00 along b and 0.00 along c). That is summed over the 3 transitions within about 0.03 eV of the lowest. The first transition at that point whose mean Kane energy is 1 eV or more lies 0.61 eV higher.", "Some polarisation reaches 1 per μm at 4.48 eV, and at 4.76 eV all of them do, a spread of 0.28 eV. By axis, it is first reached at 4.48 eV along a, 4.65 eV along b and 4.76 eV along c.", "Up to 11 eV, the mean ε₂, smoothed, has peaks of 7.2 at 6.0 eV and 4.1 at 9.1 eV.", "The remaining notes are on the crystal's structure and ground state.", "The crystal's relaxation began in space group Pmm2 with 20 atoms in the primitive cell, and ended within 0.03 Å of the higher symmetry of space group Pmmn.", "The crystal lies 65 meV per atom above another structure of this formula, a measured one (COD 2104688) in space group P2_1/c."]}, "run_times": {"this_property": ["HSE06 single point with band energies (20 atoms, 24 k-points, bands at 7 k-points): 27 s on 16 vCPUs (Intel Xeon).", "r²SCAN single point with independent-particle optics, 2 runs (20 atoms, 72 k-points): 27 s (1 k-point for the optics, 72 empty bands) and 8.8 min (101 empty bands) on 4 vCPUs (AMD EPYC).", "Together these used 44 vCPU-minutes."]}}